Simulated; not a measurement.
{"formula": "NbRu4Sn3", "space_group": "I4/mmm", "property": "Mössbauer parameters", "of": {"nucleus": "99Ru"}, "method": {"name": "r²SCAN", "program": "dft", "known_error": "In our tests its isomer shifts missed 11 measured ones by 0.06 mm/s on average, of a range of 1.9."}, "notes": ["The parameters are for atoms at rest. Velocities are for the γ ray of 89.4 keV. The coupling is eQVzz, for the excited level's tabulated quadrupole moment Q of +231 mb (Stone, IAEA, INDC(NDS)-0833, 2021).", "The hyperfine field rests on the calculated magnetic order, leaves out its orbital and dipolar parts, which can be as large, and isn't given as a value. In our tests on two oxides, with parallel spins, it was 0.9 and 2.9 times the measured one.", "The isomer shift is against Ru metal, from the density at the nucleus by a straight line that is fitted to the measured shifts of 11 sites. Four of those are complex ions, which we calculated in salts of our own choice. We haven't compared this nucleus's calculated couplings with measured ones.", "Spin–orbit coupling is left out, which can move the gradients at and beside Sn. In our tests it moved some heavy elements' by next to nothing, and Bi's in Bi₂Se₃ by over half.", "The gradients are those of the magnetic state, whose order, uneven filling of the orbitals or slight distortion can give a site a gradient or an asymmetry that the structure's symmetry forbids."], "caution": "Some of these results are doubtful; see the notes after them.", "structure": {"cell": {"a": 4.559, "c": 12.542}, "sites": [["Nb", "2a", 0, 0, 0], ["Ru", "8g", 0, 0.5, 0.1233], ["Sn", "2b", 0, 0, 0.5], ["Sn", "4e", 0, 0, 0.2474]], "relaxed_in": "r²SCAN", "starting_structure": "a calculated one from the Alexandria database"}, "values": {"sites": {"Ru": {"isomer_shift_mm_per_s": -0.62, "quadrupole_coupling_mm_per_s": 0.13, "Vzz_1e21_V_per_m2": 1.66, "asymmetry": 0.14, "Vzz_axis": "at right angles to c", "contact_hyperfine_field_T": null}}}, "ground_state": {"method": "r²SCAN", "program": "dft", "energy_above_hull_meV_per_atom": 58, "magnetic_order": "ferromagnetic", "kind_of_order_is_decided_in_this_method": false}, "notes_on_the_results": {"notes": ["At Ru, a coarser mesh of k-points changes the quadrupole coupling by 0.01 mm/s.", "At Ru the calculation gives a contact hyperfine field of +0.6 T, counted as positive along the crystal's net spin moment.", "By Löwdin's projections, Ru's d orbitals hold 7.59 electrons, and dxy + dx²−y² − (dxz + dyz)/2 − dz² is +0.05, with z along the axis of Vzz. These counts move charge from anions to cations, so they compare only between sites with like neighbours, and to about 0.03 electron. A positive imbalance makes Vzz more positive, but uneven p orbitals, which aren't counted, often outweigh it.", "The remaining notes are on the crystal's structure and ground state.", "The magnetic order is undecided, since the lowest states are too close to rank with confidence. DFT often gives a metal weak moments that the real one lacks, so this one's may not be real.", "A distortion to a lower symmetry strains the crystal by up to 2.6%, which is averaged out in the structure that is given."]}, "run_times": {"this_property": ["r²SCAN single point with electric field gradients, 2 runs (16 atoms, spin-polarised): 49 s (320 k-points) and 81 s (720 k-points) on 16 vCPUs (AMD EPYC).", "r²SCAN single point (16 atoms, 400 k-points, spin-polarised): 89 s on 16 vCPUs (Intel Xeon).", "Together these used 58 vCPU-minutes."]}}